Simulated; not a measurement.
{"title": "Ca dissolved in β-W", "series": ["Ca in elemental metals, on the host's site", "Guests in β-W, on the host's site"], "method": "Plane-wave PAW DFT in our DFT code, in a neutral periodic cell of the ideal crystal, of fixed size, at 0 K, with no zero-point energy or spin–orbit coupling. The learned potential PET-OMat-S 1.0 proposed starting structures, and gives none of the values. r²SCAN relaxed them with quicker settings: a 2×2×2 k-mesh, a smearing of 0.2 eV, coarser grids, larger cores for a host's late metals, and plane waves that fade out around 390 eV. r²SCAN's energies are single points at those structures, on a 5×5×5 mesh (interpolated from a coarser one) with that cutoff at 390 eV and a search for lower electronic and magnetic states, and are extrapolated from a smearing of 0.1 eV to none. PBEsol, RPBE and optB86b-vdW gave single points on the coarse mesh, with spin only where r²SCAN has moments and with those structures stretched to each one's own lattice, and take r²SCAN's correction for the mesh.", "definitions": "A solution energy is that of putting one guest atom in the crystal, and is positive where that costs energy. The guest comes from face-centred cubic Ca. A removed host atom joins the host. A relaxation volume is by how much the defect would swell a free crystal, from the cell's pressure. The strain energy is roughly what that swelling would take off the solution energy, and hasn't been taken off. A route's highest saddle includes the making of any vacancy, and so is its activation energy in equilibrium, along its easiest direction. Routes and sites that aren't listed aren't compared, and may be lower.", "known_errors": "These solution energies haven't been checked against measurements. In metals, solutes' activation energies by vacancies were on average 6% off the measured ones, and their differences 74%. That misses our mark for the differences. In tests, a final mesh 1.6 times as dense moved 9 solution energies by 0.03 eV on average (0.9% of their size, and 0.06 eV at most). Cells of twice the size moved 15 solution energies by 0.05 eV on average (1.4% of their size, and 0.19 eV at most). VASP in our DFT code's place moved 9 solution energies by 0.01 eV on average (0.3% of their size, and 0.03 eV at most).", "host": {"name": "β-W", "structure": "A15 (the β phase)", "space_group": "Pm-3n (223)", "r²SCAN lattice constants, Å": [5.054, 5.054, 5.054], "r²SCAN bulk modulus, GPa": 314, "supercell": "128 sites, at least 14.29 Å from their images"}, "sites": {"on the W site": {"solution energy, eV": {"r²SCAN": 3.95, "PBEsol": 3.68, "RPBE": 3.86, "optB86b-vdW": 3.49}, "agreement": "r²SCAN, PBEsol, RPBE and optB86b-vdW put it from 3.49 to 3.95 eV, a spread of 12% of r²SCAN's value.", "in r²SCAN": {"guest's nearest atoms' distances, Å": {"W": [2.6, 2.6, 2.87, 2.88, 2.88, 2.88, 3.12, 3.12, 3.12, 3.12, 3.12, 3.12, 3.12, 3.12]}, "guest's Bader charge, e": 1.06, "guest's Bader volume, Å³": 10.1, "guest's moment, μB": 0.0, "relaxation volume, Å³": 5.3, "those distances in the perfect crystal, Å": {"W": [2.53, 2.53, 2.83, 2.83, 2.83, 2.83, 3.09, 3.09, 3.09, 3.09, 3.09, 3.09, 3.09, 3.09]}, "guest's distance from the site, Å": 0.0, "largest move of a host atom, Å": 0.08, "strain energy of the fixed cell, eV": 0.01, "atoms around the guest (x y z from it, Å)": "W 2.60 0.00 0.00; W -2.60 0.00 0.00; W 1.29 -2.57 0.00; W -1.28 0.00 -2.57; W -1.28 0.00 2.57; W 1.29 2.57 0.00; W -1.26 -2.55 -1.27; W -1.26 -2.55 1.27; W -1.26 2.55 -1.27; W -1.26 2.55 1.27; W 1.27 -1.27 -2.55; W 1.27 -1.27 2.55; W 1.27 1.28 -2.55; W 1.27 1.28 2.55", "each Wyckoff site's energy over the lowest, with the quicker settings, eV": [["2a", 0.92], ["6c", 0.0]]}}}, "compared": {"each route's highest saddle over the guest on its lowest site, eV": {"by vacancies": {"r²SCAN": 5.93, "PBEsol": 5.78, "RPBE": 5.47, "optB86b-vdW": 5.62}}}, "run_times": ["r²SCAN relaxation of the perfect supercell, in our DFT code (128 atoms): 149 s on 16 vCPUs (AMD EPYC).", "r²SCAN single points at the full cutoff, on the fine mesh with a search for lower electronic states, and on the coarse mesh, in our DFT code (128 atoms): 1,585 s on 16 vCPUs (AMD EPYC).", "single points in PBEsol, RPBE, optB86b-vdW, in our DFT code (128 atoms): 244 s on 8 vCPUs (AMD EPYC).", "relaxations of a reference crystal or molecule in each functional, in our DFT code, 6 runs (1 to 8 atoms): 4 to 27 s each on 8 vCPUs (AMD EPYC, Intel Xeon, Intel Xeon 6975P-C).", "a search for single sites' forms with the learned potential PET-OMat-S 1.0, which only proposes structures (128 atoms): 54 s on 4 vCPUs (Intel Xeon).", "r²SCAN relaxations of one site, in our DFT code (128 atoms): 587 s on 8 vCPUs (AMD EPYC 9755).", "r²SCAN single points at the full cutoff, on the fine mesh with a search for lower electronic states, and on the coarse mesh, in our DFT code (128 atoms): 57 s on one H100.", "single points in PBEsol, RPBE, optB86b-vdW, in our DFT code (128 atoms): 16 s on one H100."]}